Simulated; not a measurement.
{"formula": "Hf4MnRu3", "space_group": "P4/mmm", "property": "electric field gradients and quadrupole couplings", "method": {"name": "r²SCAN", "program": "dft", "known_error": "In our tests on 74 crystals, none a known magnet or with a U, 83 quadrupole couplings lay typically 10% from the measured ones, but small ones can be far off, and in four salts with nearly degenerate d orbitals Fe's Mössbauer splittings were mostly 1.6 to 3 times too large."}, "notes": ["The gradients are for atoms at rest. Vzz is the tensor's principal value of largest size. A coupling is the size of eQVzz/h, for the isotope's tabulated quadrupole moment Q (Stone, IAEA, INDC(NDS)-0833, 2021). A site's number counts its element's sites in the structure's order.", "Spin–orbit coupling is left out, which can move the gradients at and beside Hf. In our tests it moved some heavy elements' by next to nothing, and Bi's in Bi₂Se₃ by over half.", "The gradients are those of the magnetic state, whose order, uneven filling of the orbitals or slight distortion can give a site a gradient or an asymmetry that the structure's symmetry forbids. Where it makes a site's atoms differ, the largest is given. An NQR line leaves out the hyperfine field of that order, which would split it."], "caution": "Some of these results are doubtful; see the notes after them.", "values": {"sites": {"Hf1": {"Vzz_1e21_V_per_m2": -1.38, "asymmetry": 0.0, "isotope": "177Hf", "quadrupole_coupling_size_MHz": 112, "highest_NQR_line_MHz": 24.1}, "Hf2": {"Vzz_1e21_V_per_m2": null}, "Mn": {"Vzz_1e21_V_per_m2": 1.19, "asymmetry": 0.0, "Vzz_axis": "along c", "isotope": "55Mn", "quadrupole_coupling_size_MHz": 9.51, "highest_NQR_line_MHz": 2.85}, "Ru1": {"Vzz_1e21_V_per_m2": 0.06, "asymmetry": 0.0, "isotope": "101Ru", "quadrupole_coupling_size_MHz": 0.636, "highest_NQR_line_MHz": 0.191}, "Ru2": {"Vzz_1e21_V_per_m2": -0.47, "asymmetry": 0.0, "isotope": "101Ru", "quadrupole_coupling_size_MHz": 5.2, "highest_NQR_line_MHz": 1.56}}}, "structure": {"cell": {"a": 3.206, "c": 12.873}, "sites": [["Hf", "2g", 0, 0, 0.1198], ["Hf", "2g", 0, 0, 0.3731], ["Mn", "1c", 0.5, 0.5, 0], ["Ru", "1d", 0.5, 0.5, 0.5], ["Ru", "2h", 0.5, 0.5, 0.2498]], "relaxed_in": "r²SCAN", "starting_structure": "a guess, made by putting other elements into a known structure and scaling its cell"}, "ground_state": {"method": "r²SCAN", "program": "dft", "energy_above_hull_meV_per_atom": 37, "magnetic_order": "ferromagnetic", "kind_of_order_is_decided_in_this_method": false}, "notes_on_the_results": {"notes": ["In 10²¹ V/m², Vzz comes out as +0.66 (asymmetry 0.00) at Hf2. That isn't given as a value, since it changes much with the k-points.", "By Löwdin's projections, Mn's d orbitals hold 6.00 electrons, and dxy + dx²−y² − (dxz + dyz)/2 − dz² is −0.04, with z along the axis of Vzz. These counts move charge from anions to cations, so they compare only between sites with like neighbours, and to about 0.03 electron. A positive imbalance makes Vzz more positive, but uneven p orbitals, which aren't counted, often outweigh it.", "At Hf1, Ru1 and Ru2, a coarser mesh of k-points may change the gradient by up to a quarter, or by 0.04 × 10²¹ V/m² where it is small.", "The remaining notes are on the crystal's structure and ground state.", "The magnetic order is undecided, since the lowest states are too close to rank with confidence. DFT often gives a metal weak moments that the real one lacks, so this one's may not be real."]}, "run_times": {"this_property": ["r²SCAN single point with electric field gradients, 2 runs (8 atoms, spin-polarised): 65 s (1,452 k-points) and 4.0 min (3,240 k-points) on 16 vCPUs (Intel Xeon).", "r²SCAN single point (8 atoms, 676 k-points, spin-polarised): 2.9 min on 4 vCPUs (Intel Xeon).", "Together these used 94 vCPU-minutes."]}}